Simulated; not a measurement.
{"formula": "La4Pd2N", "space_group": "C2/m", "property": "plasma frequency and Fermi velocity", "method": {"name": "r²SCAN", "program": "The DFT code and BoltzTraP2 26.3.1", "known_error": "In our tests on 28 metals, its plasma frequencies missed the measured ones by 13% in the median and were mostly too high, most of all in the magnets Fe and FeSn, at 1.7 and 2.6 times the measured."}, "notes": ["BoltzTraP2 interpolated the bands from 1200 irreducible k-points. The sums over the Fermi surface are at 300 K, without spin–orbit coupling. The plasma frequency is Drude's, unscreened. All electrons are taken to have one mean free path λ, which isn't calculated. Correlations that make electrons heavier are left out.", "These are the figures of the magnetic order that is given, and can change much with that order."], "caution": "The crystal's structure or ground state is in some doubt; see the notes after the results.", "structure": {"cell": {"a": 13.338, "b": 3.875, "c": 8.387, "beta": 125.38}, "sites": [["La", "4i", 0.0858, 0, 0.3674], ["La", "4i", 0.3488, 0, 0.9353], ["Pd", "4i", 0.3734, 0, 0.3154], ["N", "2a", 0, 0, 0]], "relaxed_in": "r²SCAN", "starting_structure": "a calculated one from the Alexandria database"}, "values": {"plasma_frequency_eV": 2.07, "rms_fermi_velocity_1e5_m_per_s": 2.51, "resistivity_times_mean_free_path_1e-16_ohm_m2": 31.3, "lowest_plasma_frequency_eV": 1.68, "highest_plasma_frequency_eV": 2.54, "resistivity_times_mean_free_path_along_best_axis_1e-16_ohm_m2": 21.5, "resistivity_times_mean_free_path_along_worst_axis_1e-16_ohm_m2": 43.7}, "ground_state": {"method": "r²SCAN", "program": "dft", "energy_above_hull_meV_per_atom": 40, "magnetic_order": "antiferromagnetic", "kind_of_order_is_decided_in_this_method": false}, "notes_on_the_results": {"notes": ["The plasma frequency is 2.54 eV along b, 1.89 at 3° from c and 1.68 at 3° from the normal to the bc plane, with a root mean square of 2.07. On their own k-mesh, these sums have 0.66 states per eV and atom at the Fermi level.", "The resistivity times λ is 21.5 × 10⁻¹⁶ Ω m² along b, 37.7 at 6° from c and 43.7 at 6° from the normal to the bc plane, with a harmonic mean of 31.3.", "The remaining notes are on the crystal's structure and ground state.", "The magnetic order is undecided, since the lowest states are too close to rank with confidence. Only some starts reach its moments, and DFT often gives such a metal moments that the real one lacks, so this one's may not be real."]}, "run_times": {"this_property": ["r²SCAN single point with band energies, 9 runs (14 atoms, 270 k-points, spin-polarised): from 55 s (bands at 59 k-points) to 2.0 min (bands at 426 k-points) on 16 vCPUs (AMD EPYC), summing to 15 min.", "BoltzTraP2, band interpolation and Boltzmann transport, 4 runs (14 atoms, 20 bands): from 5 s (169 irreducible k-points) to 13 s (1,200 irreducible k-points) on 4 vCPUs (AMD EPYC), summing to 30 s.", "Together these used 3.9 vCPU-hours."]}}